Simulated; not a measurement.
{"series": "The resistance of grain boundaries in TiN (rock salt): symmetric tilt about [11-2]", "what_changes": "the tilt angle, which is 0° on (1-10). A member keeps its usual name, which may be another description of the same boundary.", "about": "These values are gathered from the members' own records, and the series may have further members that aren't given here. A pair of members is compared in the methods that have both. The methods disagree on it if two put it in opposite orders, each by more than any stated margin, and it's otherwise too close to tell if one is within that margin. Signs are counted likewise. A percentage is null where the mean size is within the margin. Agreement between methods doesn't show that they're right.", "quantities": [{"quantity": "the specific resistance at 300 K, in fΩ m²", "methods_and_checks": ["Landauer transmission from plane-wave DFT, in r²SCAN, PBEsol and LAK (the meta-GGA of Lebeda, Aschebrock and Kümmel), across one flat, ordered boundary that r²SCAN relaxed from potentials' proposals. The resistance leaves out the perfect crystals' ballistic one. We found no usable measurement of the resistance of a boundary or fault in such a compound. On elemental metals' clean boundaries this method missed its lab check, as in earlier studies, since real polycrystals resisted up to several times as much."], "members": [{"member": "Σ75 (7-51)[11-2] symmetric tilt boundary, at 23.1°", "note": "In the transmission's longer slab r²SCAN leaves a force of 0.16 eV/Å on a relaxed atom.", "r²SCAN": 0.798, "PBEsol": 0.794, "LAK": 0.793}, {"member": "Σ53 (6-41)[11-2] symmetric tilt boundary, at 27.5°", "note": "In the transmission's longer slab r²SCAN leaves a force of 0.15 eV/Å on a relaxed atom.", "r²SCAN": 0.994, "PBEsol": 0.98, "LAK": 0.988}, {"member": "Σ21 (4-21)[11-2] symmetric tilt boundary, at 44.4°", "note": "In the transmission's longer slab r²SCAN leaves a force of 0.11 eV/Å on a relaxed atom.", "r²SCAN": 1.72, "PBEsol": 1.63, "LAK": 1.75}, {"member": "Σ31 (7-32)[11-2] symmetric tilt boundary, at 52.2°", "note": "In the transmission's longer slab r²SCAN leaves a force of 0.13 eV/Å on a relaxed atom.", "r²SCAN": 1.68, "PBEsol": 1.63, "LAK": 1.71}, {"member": "Σ11 (113)[1-10] symmetric tilt boundary, at 63.0°", "note": "In the transmission's longer slab r²SCAN leaves a force of 0.10 eV/Å on a relaxed atom.", "r²SCAN": 2.25, "PBEsol": 2.16, "LAK": 2.3}, {"member": "Σ15 (5-12)[11-2] symmetric tilt boundary, at 78.5°", "r²SCAN": 2.37, "PBEsol": 2.29, "LAK": 2.45}, {"member": "Σ59 (7-13)[11-2] symmetric tilt boundary, at 85.1°", "note": "In the transmission's longer slab r²SCAN leaves a force of 0.16 eV/Å on a relaxed atom.", "r²SCAN": 1.37, "PBEsol": 1.34, "LAK": 1.38}, {"member": "Σ5 (210)[001] symmetric tilt boundary, at 101.5°", "note": "In the transmission's longer slab r²SCAN leaves a force of 0.14 eV/Å on a relaxed atom.", "r²SCAN": 1.8, "PBEsol": 1.75, "LAK": 1.87}, {"member": "Σ33 (714)[11-2] symmetric tilt boundary, at 117.0°", "note": "In the transmission's longer slab r²SCAN leaves a force of 0.17 eV/Å on a relaxed atom.", "r²SCAN": 1.17, "PBEsol": 1.12, "LAK": 1.19}, {"member": "Σ35 (513)[11-2] symmetric tilt boundary, at 122.9°", "note": "In the transmission's longer slab r²SCAN leaves a force of 0.12 eV/Å on a relaxed atom.", "r²SCAN": 0.973, "PBEsol": 0.947, "LAK": 0.987}, {"member": "Σ7 (321)[-111] symmetric tilt boundary, at 135.6°", "note": "In the transmission's longer slab r²SCAN leaves a force of 0.16 eV/Å on a relaxed atom.", "r²SCAN": 1.05, "PBEsol": 1.04, "LAK": 1.06}, {"member": "Σ83 (735)[11-2] symmetric tilt boundary, at 143.8°", "note": "In the transmission's longer slab r²SCAN leaves a force of 0.12 eV/Å on a relaxed atom.", "r²SCAN": 1.16, "PBEsol": 1.15, "LAK": 1.17}, {"member": "Σ29 (423)[11-2] symmetric tilt boundary, at 149.6°", "note": "In the transmission's longer slab r²SCAN leaves a force of 0.15 eV/Å on a relaxed atom.", "r²SCAN": 1.14, "PBEsol": 1.12, "LAK": 1.16}, {"member": "Σ25 (534)[11-2] symmetric tilt boundary, at 156.9°", "note": "In the transmission's longer slab r²SCAN leaves a force of 0.19 eV/Å on a relaxed atom.", "r²SCAN": 1.1, "PBEsol": 1.05, "LAK": 1.12}, {"member": "Σ3 (111)[1-10] symmetric tilt boundary, at 180.0°", "r²SCAN": 0.534, "PBEsol": 0.498, "LAK": 0.552}], "agreement": {"margin": 0.02, "all methods": {"on_each_member's_sign": {"agree": 15, "disagree": 0}, "on_each_pair's_order": {"agree": 99, "disagree": 0, "too_close_to_tell": 6}}, "PBEsol against r²SCAN": {"on_each_member's_sign": {"agree": 15, "disagree": 0}, "on_each_pair's_order": {"agree": 100, "disagree": 0, "too_close_to_tell": 5}, "mean_difference": -0.0407, "mean_absolute_difference_as_percent_of_the_mean_size": 3.0, "mean_absolute_difference_in_changes_between_members_as_percent_of_their_mean_size": 5.6}, "LAK against r²SCAN": {"on_each_member's_sign": {"agree": 15, "disagree": 0}, "on_each_pair's_order": {"agree": 102, "disagree": 0, "too_close_to_tell": 3}, "mean_difference": 0.0247, "mean_absolute_difference_as_percent_of_the_mean_size": 2.0, "mean_absolute_difference_in_changes_between_members_as_percent_of_their_mean_size": 4.5}}}]}